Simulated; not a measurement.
{"formula": "TaVGaC", "space_group": "P-3m1", "property": "orbital make-up of the electronic states", "method": {"name": "r²SCAN, with Löwdin's projections of the states", "program": "our DFT code", "known_error": "In our tests on 61 crystals, our DFT code and VASP agreed within 0.05 eV on a centre and 1 point on a share nine times in ten, but another choice of orbitals often changes a share by 10 to 60% of itself, and typically moves a centre by 0.1 eV, or by 0.3 for an early metal's d and 0.7 for a metal's p."}, "notes": ["Our DFT code projects the states on free atoms' orbitals, made orthogonal by Löwdin's method, and our own script averages over energy, so counts and shares are approximate.", "A shell's centre is the mean energy of the middle 80% of its filled states, over all its element's atoms, and its marks are the means around their 10% and 90% points. Its count includes its share of the bonds, so a formally empty shell has one too.", "Energies are from the Fermi level, and states are counted down to −17 eV. A shell may have gaps between its marks, so its centre is a mean and needn't be a level. Weight in a distant band can pull a mark far out, and the centre too.", "Densities of states are of both spins, and are converged to about 5%, except beside narrow peaks and in dips. Those at the Fermi level are averaged over about 0.1 eV, so beside a steep edge they take in its tail.", "The rest of the states lies in shells that aren't named, such as most elements' outer s, or in no orbital, as between the atoms. Most metals' empty p shells aren't projected on, so their neighbours' counts and shares take in part of that weight.", "These states are calculated without spin–orbit coupling, which would split Ta 5d."], "structure": {"cell": {"a": 3.032, "c": 13.127}, "sites": [["Ta", "2d", "1/3", "2/3", 0.0962], ["V", "2d", "1/3", "2/3", 0.4201], ["Ga", "2d", "1/3", "2/3", 0.7355], ["C", "1a", 0, 0, 0], ["C", "1b", 0, 0, 0.5]], "relaxed_in": "r²SCAN", "starting_structure": "a calculated one from the Open Quantum Materials Database"}, "values": {"filled_shells": {"Ta 5d": {"electrons_per_atom": 3.9, "centre_eV": -3.79, "lower_mark_eV": null, "upper_mark_eV": -0.9}, "V 3d": {"electrons_per_atom": 3.9, "centre_eV": -2.53, "lower_mark_eV": -6.3, "upper_mark_eV": -0.3}, "Ga 4s": {"electrons_per_atom": 1.1, "centre_eV": -6.67, "lower_mark_eV": -9.5, "upper_mark_eV": -3.3}, "Ga 4p": {"electrons_per_atom": 2.2, "centre_eV": -3.45, "lower_mark_eV": -8.0, "upper_mark_eV": -1.4}, "C 2p": {"electrons_per_atom": 3.3, "centre_eV": -4.95, "lower_mark_eV": -6.8, "upper_mark_eV": -3.3}}, "states_at_the_fermi_level_per_eV_per_atom": 0.48, "mean_states_per_eV_per_atom_in_ranges_from_the_fermi_level": {"−1.5 to 0 eV": 0.37, "−0.3 to 0 eV": 0.52, "0 to 0.3 eV": 0.44, "0 to 1.5 eV": 0.73}, "shares_at_the_fermi_level_percent": {"V 3d": 58, "Ta 5d": 29, "Ga 4p": 7, "C 2p": 3, "the rest": 3}, "states_at_the_fermi_level_per_eV_per_atom_of_its_element": {"Ta 5d": 0.55, "V 3d": 1.11, "Ga 4s": 0.005, "Ga 4p": 0.14, "C 2p": 0.062}}, "ground_state": {"method": "r²SCAN", "program": "our DFT code", "energy_above_hull_meV_per_atom": 27, "magnetic_order": "none"}, "notes_on_the_results": {"notes": ["Part of Ta 5d lies far down, among the s bands, which pull its lower mark down to −8.9 eV, so that isn't given as a value.", "Within 1.5 eV of the Fermi level the density of states, per eV and atom and averaged over about 0.1 eV, is highest (1.36) at +1.45 eV. Within 1.5 eV of the Fermi level it is lowest (0.22) at −0.80 eV."]}, "run_times": {"this_property": ["Our DFT code, r²SCAN single point with density of states (8 atoms, 507 k-points, 3,125-point k-mesh for the density of states): 8 s on 16 vCPUs (AMD EPYC)."]}}